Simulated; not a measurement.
{"material": "amorphous SiO₂/largely crystalline HfO₂ with an oxide layer of 50% Lu and 50% Ti", "family": "dipole layers between amorphous silica and largely crystalline hafnia", "design": {"dopant": "Lu", "codopant": "Ti", "share": 50}, "added_cations_1e14_per_cm2": {"Lu": 3.63, "Ti": 3.63}, "method": "Learned potentials made this structure. NEP89 quenched the two films, and PET-MAD relaxed them, and then, with every mass set to 25 u, melted the middle of the stack at 5000 K, held it at 3200 K for 4.5 ps, cooled it to 1400 K in 9 ps and then to 100 K, and relaxed it. r²SCAN at 500 eV (PAW, Γ point, dipole correction) then relaxed it for up to 12 steps, towards 0.12 eV/Å. Atoms tagged 0 stayed where the potentials put them, and those tagged 2 moved as one body. The undoped stacks' and crystalline oxides' values were calculated beforehand in the DFT code, with the same PAW files. A threshold shift is the vacuum step of a blank, which is the same stack with a layer of HfO₂, less this stack's.", "check_against_measurements": "This method missed its check: for six elements, differences between mean shifts were 0.32 V off, where 0.25 was allowed and predicting no change gives 0.44. That supports a large change's direction, and not its size. The other quantities are unchecked. No measured shift was compared for Lu. Measured with Ti alone, in other stacks: about +0.25 V for 1 nm of its oxide (Maeng et al., Applied Physics Letters 96, 082905, 2010).", "limits": "There is no silicon channel, gate metal or fixed charge, and the layer was put at the interface by hand. The potentials have no explicit long-range electrostatics. PET-MAD's energies favour large dipoles more than r²SCAN's do, so it probably exaggerates differences between layers. The slab's free faces can set its gap. The melt's height is fixed by an assumed volume for each oxide, which the added thickness mostly repeats.", "note": "This is one small glass. Its step scatters from glass to glass by 0.6 to 1.2 V, depending on the layer, so only the mean of many is a prediction. A state's shares are as the DFT code divides it among the atoms, and another division would give other shares.", "zero_of_the_shifts": "The blank only adds HfO₂ to HfO₂, which should shift nothing, yet its vacuum step lies 0.26 ± 0.05 V from that of the stack with no layer, for an unknown cause. So the zero of these shifts is unsure by about that much, and those from the blank were mostly more negative than the measured ones. This layer's mean shift is negative from the blank and positive from the stack with no layer, so the calculation doesn't show which way it moves a threshold.", "threshold_shift_of_all_cells_V": {"mean": -0.128, "standard_error": 0.069, "cells": 127, "mean_from_the_stack_with_no_layer": 0.135}, "r2SCAN": {"vacuum_step_hafnia_less_silica_eV": 0.983, "slab_gap_eV": 2.118, "highest_filled_state_shares": {"Si": 0.0, "O": 0.96, "Hf": 0.04, "Lu": 0.0, "Ti": 0.0}, "lowest_empty_state_shares": {"Si": 0.02, "O": 0.21, "Hf": 0.0, "Lu": 0.0, "Ti": 0.76}, "threshold_shift_V": -2.402, "largest_force_left_eV_per_angstrom": 0.101, "dopants": {"Lu": {"effective_coordination_number": 5.05, "oxygen_bond_angstrom": 2.199, "share_of_its_oxygens_on_Si": 0.53, "share_of_its_oxygens_on_Hf": 0.42}, "Ti": {"effective_coordination_number": 4.02, "oxygen_bond_angstrom": 1.829, "share_of_its_oxygens_on_Si": 0.57, "share_of_its_oxygens_on_Hf": 0.14}}, "Si_O_Si_bridges": 40, "oxygens_on_one_Si": 16, "O_O_bonds": 0}, "structure_from_the_learned_potentials": {"cell_angstrom": [10.5, 10.5, 29.0], "elements": "Si O O Si Si Si Si O O Si Si O Si O O O O O O Si O O Si O O O O Si O Si O Si O O O O O O Si O O O Si O Si O Si Si O Si O Si Si O O Si O O O O O O O Si O Si O O O O O O O O O Hf Hf Hf O O O Hf O Hf O Hf O Hf Hf Hf O O O Hf O O Hf Hf O O Hf Hf O O O Hf O O Hf O O Hf O O O O O Hf Hf O O Hf O O Hf O O Hf Hf O O O O O O O O O O O Hf O O O Lu Ti O Ti O O O O O O O O O Lu Ti Lu Ti O O O O Lu", "tags": "0001100000110101011101100110010111110111010011111000110111100100101010101212122222122221221121121121212111221112112121221122122221112112112111221111111111111111111111", "positions_angstrom": [[0.76, 0.581, 5.896], [4.452, 4.374, 8.062], [8.65, 3.185, 6.785], [6.988, 2.783, 11.347], [9.25, 4.421, 10.547], [4.683, 7.5, 6.595], [5.706, 1.906, 5.988], [0.191, 9.733, 6.602], [2.17, 0.05, 5.243], [8.631, 1.666, 6.196], [6.9, 6.416, 10.653], [2.368, 5.943, 11.851], [9.533, 9.768, 7.745], [0.131, 4.805, 11.267], [4.379, 6.017, 5.982], [3.712, 3.894, 10.497], [1.183, 1.844, 6.821], [3.829, 1.598, 9.496], [9.061, 3.91, 14.037], [3.491, 9.289, 16.297], [5.341, 3.475, 5.724], [6.654, 7.548, 11.74], [10.387, 4.75, 14.361], [3.704, 10.429, 7.498], [3.813, 7.754, 7.951], [8.56, 3.058, 11.02], [1.71, 2.198, 10.964], [9.352, 4.511, 7.389], [2.787, 3.875, 6.085], [3.48, 1.426, 14.695], [4.206, 8.718, 5.605], [2.206, 3.928, 15.824], [10.274, 9.623, 9.218], [2.686, 5.454, 15.505], [7.572, 8.772, 16.371], [10.091, 5.438, 15.814], [7.197, 1.58, 5.445], [5.052, 9.808, 9.369], [5.052, 4.186, 9.565], [5.497, 5.516, 10.45], [8.646, 0.603, 7.438], [6.21, 3.111, 9.889], [1.56, 3.396, 7.032], [2.054, 3.38, 8.578], [3.86, 8.613, 9.369], [3.251, 2.697, 15.651], [0.788, 6.168, 11.836], [2.717, 2.703, 9.866], [4.667, 6.729, 13.113], [7.62, 7.162, 7.744], [9.89, 1.242, 5.202], [4.726, 0.668, 8.528], [5.12, 7.99, 12.15], [2.276, 1.001, 13.732], [8.622, 8.436, 7.741], [0.836, 8.982, 10.294], [7.05, 7.02, 9.202], [5.081, 9.35, 12.907], [10.151, 1.638, 12.865], [9.582, 4.357, 8.985], [0.354, 4.46, 6.753], [0.442, 7.479, 10.914], [4.675, 0.869, 5.268], [4.265, 4.461, 6.437], [0.903, 9.921, 11.593], [3.661, 10.243, 5.873], [2.297, 9.0, 9.579], [8.454, 5.859, 7.16], [0.299, 6.117, 13.44], [5.608, 1.663, 7.605], [9.835, 6.921, 18.31], [6.298, 7.531, 6.857], [2.216, 5.019, 19.701], [6.49, 1.605, 23.795], [6.907, 6.818, 18.207], [5.052, 1.604, 22.27], [6.02, 1.698, 18.596], [10.307, 5.099, 22.265], [6.164, 10.352, 21.983], [8.934, 5.098, 23.733], [3.638, 6.859, 21.79], [10.302, 1.603, 22.266], [7.138, 3.398, 17.932], [5.049, 8.605, 22.275], [3.636, 10.357, 21.787], [7.637, 10.352, 23.367], [8.896, 3.343, 21.782], [3.402, 6.824, 19.549], [7.64, 6.851, 23.368], [7.64, 3.348, 23.365], [2.183, 8.55, 19.817], [2.547, 9.624, 17.58], [3.678, 8.609, 23.747], [8.982, 10.105, 16.334], [1.744, 3.866, 17.353], [8.89, 6.853, 21.783], [3.437, 10.239, 19.566], [8.792, 0.064, 19.689], [1.238, 8.604, 23.794], [4.66, 3.279, 18.292], [2.387, 6.853, 23.372], [8.703, 3.378, 19.711], [6.173, 3.352, 21.974], [9.954, 1.707, 20.173], [7.549, 8.826, 19.661], [3.222, 3.163, 19.685], [0.923, 3.351, 21.974], [6.495, 5.1, 23.795], [0.612, 5.209, 18.424], [4.799, 1.83, 13.844], [1.73, 6.892, 17.75], [2.389, 3.351, 23.369], [3.986, 0.149, 15.543], [10.042, 10.307, 18.131], [0.916, 6.853, 21.981], [4.736, 8.435, 19.911], [0.914, 10.354, 21.981], [8.426, 6.95, 19.704], [2.385, 10.354, 23.371], [8.93, 8.603, 23.738], [7.436, 1.708, 19.982], [6.387, 8.874, 17.963], [3.68, 1.604, 23.744], [3.645, 3.35, 21.786], [5.916, 5.045, 18.564], [6.165, 6.854, 21.984], [1.243, 5.101, 23.795], [10.301, 8.604, 22.267], [5.056, 5.101, 22.271], [4.364, 6.163, 17.832], [1.112, 3.709, 14.59], [10.016, 8.692, 20.156], [8.886, 10.354, 21.781], [4.771, 5.217, 20.186], [4.764, 1.592, 20.205], [6.49, 8.602, 23.798], [2.345, 1.439, 19.466], [0.014, 8.782, 16.226], [1.238, 1.607, 23.796], [9.664, 3.819, 17.999], [0.665, 8.613, 18.419], [10.052, 5.051, 20.182], [3.684, 5.102, 23.74], [8.93, 1.598, 23.74], [4.482, 6.518, 15.662], [8.902, 1.83, 14.187], [7.531, 0.316, 17.852], [1.18, 1.059, 12.303], [4.264, 7.848, 10.75], [6.371, 3.889, 12.416], [4.999, 10.483, 18.233], [8.217, 5.593, 10.969], [5.978, 4.829, 15.415], [7.49, 5.073, 19.93], [6.882, 1.316, 11.926], [8.346, 0.059, 14.338], [4.865, 8.45, 16.605], [8.45, 3.812, 16.293], [4.0, 5.257, 12.142], [1.092, 7.121, 15.626], [5.744, 3.553, 14.146], [2.856, 8.206, 15.254], [9.441, 1.812, 15.876], [7.098, 2.402, 14.733], [3.96, 4.207, 13.462], [6.3, 0.314, 13.641]]}, "structure_after_r2SCAN": {"cell_angstrom": [10.5, 10.5, 29.0], "elements": "Si O O Si Si Si Si O O Si Si O Si O O O O O O Si O O Si O O O O Si O Si O Si O O O O O O Si O O O Si O Si O Si Si O Si O Si Si O O Si O O O O O O O Si O Si O O O O O O O O O Hf Hf Hf O O O Hf O Hf O Hf O Hf Hf Hf O O O Hf O O Hf Hf O O Hf Hf O O O Hf O O Hf O O Hf O O O O O Hf Hf O O Hf O O Hf O O Hf Hf O O O O O O O O O O O Hf O O O Lu Ti O Ti O O O O O O O O O Lu Ti Lu Ti O O O O Lu", "tags": "0001100000110101011101100110010111110111010011111000110111100100101010101212122222122221221121121121212111221112112121221122122221112112112111221111111111111111111111", "positions_angstrom": [[0.76, 0.581, 5.896], [4.452, 4.374, 8.062], [8.65, 3.185, 6.785], [6.908, 2.842, 11.348], [9.207, 4.427, 10.544], [4.683, 7.5, 6.595], [5.706, 1.906, 5.988], [0.191, 9.733, 6.602], [2.17, 0.05, 5.243], [8.631, 1.666, 6.196], [6.866, 6.446, 10.648], [2.26, 6.103, 11.753], [9.533, 9.768, 7.745], [0.085, 4.841, 11.252], [4.379, 6.017, 5.982], [3.673, 3.93, 10.491], [1.183, 1.844, 6.821], [3.822, 1.606, 9.487], [8.868, 4.107, 13.908], [3.249, 9.523, 16.195], [5.341, 3.475, 5.724], [6.63, 7.589, 11.725], [10.18, 4.953, 14.278], [3.704, 10.429, 7.498], [3.813, 7.754, 7.951], [8.487, 3.076, 11.0], [1.664, 2.214, 10.94], [9.352, 4.511, 7.389], [2.787, 3.875, 6.085], [3.306, 1.662, 14.654], [4.206, 8.718, 5.605], [1.989, 4.17, 15.751], [10.268, 9.697, 9.202], [2.481, 5.678, 15.38], [7.238, 9.095, 16.241], [9.851, 5.678, 15.697], [7.197, 1.58, 5.445], [5.048, 9.806, 9.356], [5.016, 4.225, 9.577], [5.453, 5.573, 10.42], [8.646, 0.603, 7.438], [6.173, 3.154, 9.869], [1.56, 3.396, 7.032], [2.054, 3.38, 8.578], [3.834, 8.631, 9.359], [3.044, 2.934, 15.595], [0.674, 6.259, 11.768], [2.709, 2.71, 9.877], [4.6, 6.848, 13.086], [7.62, 7.162, 7.744], [9.89, 1.242, 5.202], [4.726, 0.668, 8.528], [5.108, 8.077, 12.125], [2.079, 1.188, 13.742], [8.622, 8.436, 7.741], [0.804, 9.03, 10.284], [7.04, 7.041, 9.193], [5.053, 9.464, 12.826], [10.006, 1.735, 12.799], [9.582, 4.357, 8.985], [0.354, 4.46, 6.753], [0.315, 7.534, 10.806], [4.675, 0.869, 5.268], [4.265, 4.461, 6.437], [0.871, 9.943, 11.599], [3.661, 10.243, 5.873], [2.272, 9.021, 9.565], [8.454, 5.859, 7.16], [0.133, 6.29, 13.335], [5.608, 1.663, 7.605], [9.551, 7.192, 18.202], [6.298, 7.531, 6.857], [1.902, 5.305, 19.602], [6.129, 1.905, 23.692], [6.621, 7.096, 18.105], [4.691, 1.904, 22.166], [5.724, 1.977, 18.518], [9.946, 5.399, 22.162], [5.803, 10.653, 21.879], [8.574, 5.398, 23.63], [3.277, 7.159, 21.687], [9.941, 1.903, 22.163], [6.86, 3.66, 17.841], [4.689, 8.905, 22.172], [3.275, 10.657, 21.684], [7.276, 10.652, 23.264], [8.536, 3.644, 21.679], [3.096, 7.11, 19.434], [7.279, 7.152, 23.264], [7.28, 3.649, 23.262], [1.876, 8.852, 19.704], [2.275, 9.892, 17.435], [3.318, 8.909, 23.644], [8.72, 10.35, 16.27], [1.484, 4.138, 17.26], [8.529, 7.154, 21.68], [3.128, 10.544, 19.458], [8.49, 0.345, 19.594], [0.877, 8.904, 23.691], [4.378, 3.568, 18.208], [2.026, 7.154, 23.269], [8.39, 3.652, 19.612], [5.812, 3.652, 21.871], [9.629, 1.999, 20.052], [7.247, 9.101, 19.57], [2.911, 3.446, 19.577], [0.563, 3.651, 21.871], [6.135, 5.4, 23.692], [0.317, 5.481, 18.333], [4.613, 2.045, 13.775], [1.459, 7.163, 17.644], [2.028, 3.652, 23.265], [3.856, 0.367, 15.451], [9.765, 10.57, 18.039], [0.556, 7.154, 21.878], [4.427, 8.71, 19.756], [0.554, 10.655, 21.878], [8.13, 7.216, 19.605], [2.024, 10.655, 23.268], [8.57, 8.904, 23.634], [7.112, 1.99, 19.908], [6.086, 9.158, 17.9], [3.319, 1.904, 23.64], [3.284, 3.65, 21.683], [5.624, 5.316, 18.499], [5.804, 7.155, 21.88], [0.883, 5.401, 23.691], [9.94, 8.904, 22.164], [4.695, 5.401, 22.167], [4.077, 6.405, 17.718], [0.898, 3.913, 14.522], [9.696, 8.97, 20.046], [8.526, 10.654, 21.677], [4.447, 5.52, 20.081], [4.426, 1.876, 20.093], [6.13, 8.903, 23.694], [2.035, 1.731, 19.303], [-0.271, 9.02, 16.119], [0.877, 1.907, 23.693], [9.376, 4.097, 17.891], [0.366, 8.88, 18.331], [9.719, 5.352, 20.065], [3.323, 5.403, 23.636], [8.569, 1.898, 23.637], [4.276, 6.739, 15.591], [8.751, 2.049, 14.132], [7.252, 0.596, 17.773], [1.036, 1.126, 12.287], [4.245, 7.867, 10.731], [6.306, 3.996, 12.363], [4.712, 10.766, 18.133], [8.178, 5.611, 10.941], [5.825, 5.042, 15.311], [7.171, 5.35, 19.845], [6.732, 1.402, 11.965], [8.189, 0.289, 14.262], [4.596, 8.67, 16.528], [8.161, 4.08, 16.204], [3.884, 5.424, 12.065], [0.857, 7.38, 15.546], [5.6, 3.742, 14.075], [2.617, 8.464, 15.121], [9.245, 2.059, 15.814], [6.913, 2.587, 14.714], [3.82, 4.379, 13.374], [6.102, 0.468, 13.754]]}, "run_times": ["melt and quench of 2 cells with the learned potential PET-MAD, 64 runs (166 atoms): 2,174 to 5,168 s each on 4 vCPUs (AMD EPYC, Intel Xeon).", "r²SCAN relaxation, 128 runs (166 atoms): 127 to 1,199 s each on 16 vCPUs (AMD EPYC, Intel Xeon).", "HSE06 single point, 3 runs (166 atoms): 508 to 997 s each on 16 vCPUs (AMD EPYC, Intel Xeon)."]}